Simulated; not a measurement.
{"formula": "Y3Ru2Hg", "space_group": "P4/mmm", "property": "relaxed structure and formation energy", "method": {"name": "r²SCAN", "program": "our DFT code", "known_error": "On alloys and other crystals with few anions or none in our tests, it missed measured formation enthalpies by 0.05 eV per atom and volumes by 1.5% on average. Its competing phases and elements may have used any of our builds. Put on one zero, their energies agreed within 0.13 meV per atom in nine of ten, but about one magnetic run in fifty ended in another state."}, "notes": ["A learned potential took the relaxation's first steps, and DFT finished it. No distortion of lower symmetry was looked for, except any that an order of spins or orbitals brings, so the crystal may be unstable against one.", "The values with spin–orbit coupling rest on a further run, with no atom moved. All the others leave it out. In our tests on six compounds, our DFT code and VASP differed by 0.01 eV per atom on average in the coupling's effect on the formation energy.", "The hull is built from a list of measured and predicted phases of these elements, in the same method. Most of those were relaxed by a learned potential and then loosely by DFT, which in a few left the potential's cell as it was.", "In our tests the cohesive energies of 22 transition metals missed by 0.4 eV per atom on average, and a compound carries its elements' errors in proportion.", "The states at the Fermi level are averaged over about 0.1 eV.", "A label such as Y1 counts that element's sites, in the structure's order.", "Our list of phases has no other structure of this formula, so none was compared."], "values": {"formation_energy_eV_per_atom": -0.448, "energy_above_hull_meV_per_atom": 0, "cohesive_energy_eV_per_atom": 4.68, "band_gap_eV": 0.0, "states_at_fermi_level_per_eV_per_atom": 0.58, "unenhanced_sommerfeld_coefficient_mJ_per_K2_per_mol_of_atoms": 1.36, "density_g_per_cm3": 8.6, "volume_Å3_per_atom": 21.53, "magnetic_order": "none", "formation_energy_with_spin_orbit_eV_per_atom": -0.47, "band_gap_with_spin_orbit_eV": 0.0, "states_at_fermi_level_with_spin_orbit_per_eV_per_atom": 0.53, "dimensions_of_bonding": 3, "is_polar": false, "nearest_neighbours_Å": {"Y–Ru": 2.91, "Y–Hg": 3.23}, "neighbours": {"Y1": "8 Ru at 2.99 Å and 6 Y (2 at 3.33 and 4 at 3.44 Å)", "Y2": "4 Ru at 2.91 Å, 4 Hg at 3.23 Å and 5 Y (1 at 3.33 and 4 at 3.44 Å)", "Ru": "8 Y (4 at 2.91 and 4 at 2.99 Å) and 5 Ru (4 at 3.44 and 1 at 3.47 Å)", "Hg": "8 Y at 3.23 Å and 4 Hg at 3.44 Å"}, "shortest_distances_of_other_pairs_Å": {"Ru–Hg": 3.72}, "lowest_mixture_of_other_formulas": [{"formula": "Y2RuHg", "space_group": "P4/mmm", "share_of_atoms": 0.667, "formation_energy_eV_per_atom": -0.507, "structure_is_from": "Alexandria"}, {"formula": "Y3Ru2", "space_group": "I4/mmm", "share_of_atoms": 0.208, "formation_energy_eV_per_atom": -0.331, "structure_is_by_analogy": true}, {"formula": "YRu2", "space_group": "P6_3/mmc", "share_of_atoms": 0.125, "formation_energy_eV_per_atom": -0.314, "structure_is_from": "the Materials Project"}], "energy_above_that_mixture_meV_per_atom": -2}, "structure": {"cell": {"a": 3.441, "c": 10.915}, "sites": [["Y", "1a", 0, 0, 0], ["Y", "2g", 0, 0, 0.3049], ["Ru", "2h", 0.5, 0.5, 0.1591], ["Hg", "1d", 0.5, 0.5, 0.5]], "relaxed_in": "r²SCAN", "before_relaxation": {"source": "a calculated one from the Open Quantum Materials Database", "space_group": "P4/mmm", "cell": {"a": 3.45, "c": 11.016}, "sites": [["Y", "1a", 0, 0, 0], ["Y", "2g", 0, 0, 0.3039], ["Ru", "2h", 0.5, 0.5, 0.1597], ["Hg", "1d", 0.5, 0.5, 0.5]]}}, "notes_on_the_results": {"notes": ["The formation energy is relative to hcp Y (ferromagnetic in r²SCAN, unlike the real metal; the moments lower that metal by about 40 meV per Y atom), hcp Ru and solid Hg.", "The relaxed crystal is itself among the listed phases, one from OQMD.", "No lower state came from starting with parallel or opposed spins."]}, "run_times": {"relaxation_and_ground_state": ["The learned potential PET-MAD, first guess at the structure, which DFT may not use (6 atoms): 12 s on 4 vCPUs (AMD EPYC).", "Our DFT code, r²SCAN single point, 11 runs: from 9 s (6 atoms, 256 k-points, spin-polarised, light settings) to 36 s (12 atoms, 128 k-points, spin-polarised, light settings) on 4 vCPUs, summing to 3.8 min.", "Our DFT code, r²SCAN relaxation, 2 runs (6 atoms): 11 s (288 k-points, 5 steps) and 18 s (726 k-points, 4 steps) on 4 vCPUs (Intel Xeon 6975P-C).", "Our DFT code, r²SCAN single point with band energies (6 atoms, 384 k-points, bands at 175 k-points): 16 s on 4 vCPUs (Intel Xeon 6975P-C).", "Our DFT code, r²SCAN single point with density of states (6 atoms, 144 k-points, 1,152-point k-mesh for the density of states): 14 s on 4 vCPUs (Intel Xeon 6975P-C).", "Our DFT code, r²SCAN+SOC single point with density of states (6 atoms, 144 k-points, 1,152-point k-mesh for the density of states): 39 s on 4 vCPUs (Intel Xeon 6975P-C).", "Together these used 22 vCPU-minutes."]}}